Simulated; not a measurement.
{"material": "R-3m Sb(0001) on Pnma Cr₃C₂(001)", "family": "joints between two conductors", "design": {"substrate": "Cr3C2", "film": "Sb", "fit": 1}, "method": "One abrupt interface between two stoichiometric slabs in vacuum, at 0 K, with the film strained to the substrate. Indices are on the axes of each space group's standard setting. Each crystal was relaxed beforehand in r²SCAN+rVV10 in VASP. The learned potential PET-MAD ranked its faces and endings, and with D3 chose the arrangement, and but for magnetic metals and some other magnets set the film's thinning and inner displacements and each slab's far face, which DFT holds as they are. r²SCAN+rVV10 in our DFT code (PAW, 480 eV, dipole correction) relaxed up to 6 Å on each side of the interface, and the same atoms of each slab alone, for up to three pairs of endings. The values are those of the pair with the highest work of separation less the cost of its two cuts, which is the potential's less what the bare slabs gain in DFT.", "check_against_measurements": {"summary": "The works were compared with published values for 30 pairs. The 6 pairs of solid elements, whose values rest on estimated surface energies, were 0.27 J/m² off (root mean square), but the 24 of a metal on a carbide, nitride or boride, mostly measured as liquid drops and then raised by 28% (the median by which the solid metals' calculated surface energies exceed their liquids' measured surface tensions), were 1.3 J/m² too high on average, and their differences hardly beat predicting none (1.15 against 1.26 J/m²). The work functions of 41 faces, nearly all of elements, were 0.31 eV off, and 0.11 eV too low on average. Works between other compounds, and the distance, are unchecked. About a fifth of the library was added after this comparison: most of its magnets, ordered alloys and semimetals, every crystal of over 24 atoms, and those with Pr, Nd or a noble gas.", "properties": {"work of separation": {"bar": "missed, with an error in a change of 1.18 J/m², against a bar of 0.45 and 1.44 for predicting no change", "least_change_taken_as_resolved": "1.45 J/m²"}, "contact potential": {"bar": "missed, with an error in a change of 0.41 eV, against a bar of 0.30 and 0.82 for predicting no change", "least_change_taken_as_resolved": "0.45 eV"}}}, "warnings": ["Cr₃C₂ is taken to have no magnetic order, and so has no spin here, whether or not r²SCAN would give it a moment.", "Nothing tests how far the two crystals would react in time, or whether this interface could be grown. Other faces, endings or oxygen contents can give very different values."], "caution": "Some of these results are doubtful; see the notes after them.", "substrate": {"formula": "Cr3C2", "space_group": "Pnma", "lattice_lengths_A": [5.432, 2.79, 11.383], "face": "(001)", "cells_in_the_ending": 1, "outer_planes_before_relaxing": "Cr, CrC at 0.4 Å, CrC at 1.8 Å, Cr at 2.2 Å", "on_the_relaxed_bare_face": "each element's outermost atom lies at a depth of 0.0 Å for Cr and 0.4 Å for C", "bare_work_function_eV": 4.79}, "film": {"formula": "Sb", "space_group": "R-3m", "lattice_lengths_A": [4.33, 4.33, 11.337], "face": "(0001)", "cells_in_the_ending": 1, "outer_planes_before_relaxing": "Sb, Sb at 1.5 Å", "note": "The lattice lengths are the unstrained crystal's, and the bare levels the strained film's.", "bare_work_function_eV": 4.05}, "fit": "9 cells of Sb(0001) on 9 of Cr₃C₂(001), with [5-1-40] along [2-10], in 136.4 Å² and 252 atoms; the film is strained by −2.0% and −4.7% in the plane and +4.7% along its normal", "values": {"work_of_separation_J_per_m2": 1.72, "shortest_distance_across_A": 2.51, "contact_potential_eV": -0.73}, "standard_errors": {}, "definitions": {"work_of_separation_J_per_m2": "The energy to part the interface into two relaxed slabs, with the film still strained.", "shortest_distance_across_A": "The shortest distance between an atom of the substrate and one of the film.", "contact_potential_eV": "The film's work function less the substrate's, on the bare faces that join."}, "search": ["the learned potential PET-MAD, with D3's dispersion, relaxed 32 placings of 2 pairs of endings, and has a work of separation of 1.71 J/m² for this one", "Cr₃C₂ ends, before relaxing and in one cell of its face, in Cr, CrC at 0.4 Å, CrC at 1.8 Å, Cr at 2.2 Å", "Sb ends, before relaxing and in one cell of its face, in Sb, Sb at 1.5 Å"], "other_endings": ["in the same DFT with Cr₃C₂ ending in CrC, CrC at 0.9 Å, Cr at 2.3 Å, CrC at 2.7 Å, which ranks 0.70 J/m² behind: contact potential −0.23 eV and work of separation 1.01 J/m², with a bare work function of 4.29 eV for Cr₃C₂ and Sb–Cr nearest across (its joined cell's furthest atom, of Sb, moved 0.70 Å)"], "bonding": "shortest distance across 2.51 Å (Sb–Cr, the film's atom first); contacts within 1.17 times their covalent radii and 0.7 Å of both atoms' shortest: Sb–Cr 13.9 per nm² at 2.51–3.20 Å", "structure": {"cell_A": [[2.79, 10.864, 0.0], [-11.159, 5.432, 0.0], [0.0, 0.0, 40.32]], "symbols": "C Cr Cr C Cr Cr C C Cr Cr C Cr Cr C Cr Cr C C Cr Cr C Cr Cr C Cr Cr C C Cr Cr C Cr Cr C Cr Cr C C Cr Cr C Cr Cr C Cr Cr C C Cr Cr C Cr Cr C Cr Cr C C Cr Cr C Cr Cr C Cr Cr C C Cr Cr C Cr Cr C Cr Cr C C Cr Cr C Cr Cr C Cr Cr C C Cr Cr C Cr Cr C Cr Cr C C Cr Cr C Cr Cr C Cr Cr C C Cr Cr C Cr Cr C Cr Cr C C Cr Cr C Cr Cr C Cr Cr C C Cr Cr C Cr Cr C Cr Cr C C Cr Cr C Cr Cr C Cr Cr C C Cr Cr C Cr Cr C Cr Cr C C Cr Cr C Cr Cr C Cr Cr C C Cr Cr C Cr Cr C Cr Cr C C Cr Cr Sb Sb Sb Sb Sb Sb Sb Sb Sb Sb Sb Sb Sb Sb Sb Sb Sb Sb Sb Sb Sb Sb Sb Sb Sb Sb Sb Sb Sb Sb Sb Sb Sb Sb Sb Sb Sb Sb Sb Sb Sb Sb Sb Sb Sb Sb Sb Sb Sb Sb Sb Sb Sb Sb Sb Sb Sb Sb Sb Sb Sb Sb Sb Sb Sb Sb Sb Sb Sb Sb Sb Sb", "substrate_atoms": 180, "positions_from_the_learned_potential_A": [[-6.28, 8.59, 7.45], [-7.68, 7.23, 7.61], [-7.67, 9.83, 7.99], [-6.28, 5.9, 8.18], [-6.28, 8.24, 9.54], [-7.67, 6.19, 9.76], [-7.67, 9.62, 9.98], [-6.28, 6.76, 11.12], [-6.28, 10.16, 11.34], [-7.67, 8.09, 11.72], [-7.67, 10.32, 12.86], [-6.28, 6.45, 13.14], [-6.28, 9.17, 13.69], [-7.67, 7.61, 13.94], [-7.66, 10.81, 15.13], [-6.26, 7.46, 15.5], [-6.28, 9.44, 15.76], [-7.67, 6.82, 16.73], [-7.65, 8.85, 17.06], [-6.28, 5.54, 17.24], [-6.28, 14.02, 7.45], [-7.68, 12.66, 7.61], [-7.67, 15.26, 7.99], [-6.28, 11.33, 8.18], [-6.28, 13.67, 9.54], [-7.67, 11.63, 9.76], [-7.67, 15.05, 9.98], [-6.28, 12.19, 11.12], [-9.07, 4.73, 11.34], [-7.67, 13.52, 11.72], [-7.67, 15.75, 12.87], [-6.28, 11.88, 13.15], [-6.28, 14.61, 13.7], [-7.67, 13.05, 13.94], [-10.49, 5.38, 15.13], [-6.28, 12.92, 15.51], [-6.27, 14.9, 15.8], [-7.67, 12.26, 16.74], [-7.73, 14.3, 17.06], [-6.25, 10.98, 17.22], [-3.49, 8.59, 7.45], [-4.89, 7.23, 7.61], [-4.88, 9.83, 7.99], [-3.49, 5.9, 8.18], [-3.49, 8.24, 9.54], [-4.89, 6.19, 9.76], [-4.88, 9.62, 9.98], [-3.49, 6.76, 11.12], [-3.49, 10.16, 11.34], [-4.88, 8.09, 11.72], [-4.89, 10.32, 12.87], [-3.49, 6.45, 13.14], [-3.49, 9.18, 13.69], [-4.89, 7.62, 13.92], [-4.9, 10.81, 15.11], [-3.52, 7.47, 15.48], [-3.49, 9.47, 15.76], [-4.87, 6.77, 16.71], [-4.9, 8.85, 17.03], [-3.43, 5.52, 17.22], [-6.28, 3.15, 7.45], [-4.89, 12.66, 7.61], [-7.67, 4.4, 7.99], [-3.49, 11.33, 8.18], [-3.49, 13.67, 9.54], [-4.89, 11.63, 9.76], [-7.67, 4.19, 9.98], [-3.49, 12.19, 11.12], [-6.28, 4.73, 11.34], [-4.88, 13.52, 11.72], [-7.68, 4.89, 12.87], [-3.49, 11.88, 13.14], [-6.28, 3.74, 13.68], [-4.89, 13.06, 13.93], [-7.67, 5.38, 15.11], [-3.5, 12.9, 15.46], [-6.29, 4.02, 15.75], [-4.88, 12.27, 16.71], [-4.85, 14.31, 17.05], [-3.49, 10.98, 17.19], [-0.7, 8.59, 7.45], [-2.1, 7.23, 7.61], [-2.1, 9.83, 7.99], [-0.7, 5.9, 8.18], [-0.7, 8.24, 9.54], [-2.1, 6.19, 9.76], [-2.09, 9.62, 9.98], [-0.7, 6.76, 11.12], [-0.7, 10.16, 11.34], [-2.09, 8.09, 11.72], [-2.1, 10.32, 12.86], [-0.69, 6.45, 13.14], [-0.7, 9.17, 13.68], [-2.09, 7.62, 13.92], [-2.1, 10.82, 15.1], [-0.67, 7.48, 15.48], [-0.71, 9.48, 15.75], [-2.09, 6.85, 16.67], [-2.1, 8.86, 16.98], [-0.73, 5.55, 17.19], [-3.49, 3.15, 7.45], [-2.1, 12.66, 7.61], [-4.88, 4.4, 7.99], [-0.7, 11.33, 8.18], [-3.49, 2.8, 9.54], [-2.1, 11.63, 9.76], [-4.88, 4.19, 9.98], [-0.7, 12.19, 11.12], [-3.49, 4.73, 11.34], [-4.88, 2.66, 11.72], [-4.88, 4.9, 12.86], [-0.69, 11.87, 13.13], [-3.49, 3.75, 13.68], [-2.09, 13.05, 13.9], [-4.89, 5.36, 15.12], [-3.48, 2.04, 15.45], [-3.46, 4.03, 15.75], [-2.09, 12.25, 16.68], [-4.87, 3.39, 16.94], [-0.72, 10.98, 17.21], [-9.07, 8.59, 7.45], [-10.47, 7.23, 7.61], [0.69, 4.4, 7.99], [-9.07, 5.9, 8.18], [-9.07, 8.24, 9.54], [-10.46, 6.19, 9.76], [0.7, 4.19, 9.98], [-9.07, 6.76, 11.12], [-9.07, 10.16, 11.34], [-10.46, 8.09, 11.72], [0.7, 4.89, 12.87], [-9.07, 6.44, 13.14], [-9.06, 9.17, 13.69], [-10.46, 7.62, 13.92], [0.71, 5.37, 15.11], [-9.06, 7.46, 15.49], [-9.06, 9.45, 15.78], [-10.48, 6.81, 16.72], [0.69, 3.38, 17.0], [-9.08, 5.55, 17.19], [2.09, 8.59, 7.45], [0.69, 7.23, 7.61], [0.69, 9.83, 7.99], [-9.07, 11.33, 8.18], [2.09, 8.24, 9.54], [0.69, 6.19, 9.76], [0.7, 9.62, 9.98], [-9.07, 12.19, 11.12], [2.09, 10.16, 11.34], [0.7, 8.09, 11.72], [0.7, 10.32, 12.87], [-9.06, 11.87, 13.14], [2.1, 9.17, 13.68], [0.7, 7.62, 13.92], [0.72, 10.79, 15.11], [-9.07, 12.89, 15.49], [2.1, 9.44, 15.76], [0.7, 6.8, 16.72], [0.7, 8.87, 16.99], [-9.04, 10.97, 17.19], [-0.7, 3.15, 7.45], [-2.1, 1.8, 7.61], [-2.1, 4.4, 7.99], [-0.7, 0.46, 8.18], [-0.7, 2.8, 9.54], [0.69, 11.63, 9.76], [-2.09, 4.19, 9.98], [-0.7, 1.32, 11.12], [-0.7, 4.73, 11.34], [-2.09, 2.66, 11.72], [-2.09, 4.9, 12.86], [-0.69, 1.01, 13.14], [-0.7, 3.75, 13.68], [-2.09, 2.2, 13.9], [-2.09, 5.39, 15.11], [-0.7, 2.03, 15.47], [-0.7, 4.02, 15.76], [-2.11, 1.36, 16.64], [-2.08, 3.43, 17.04], [2.05, 10.99, 17.31], [-4.78, 9.95, 32.87], [-6.1, 11.97, 31.3], [-3.69, 12.19, 28.87], [-5.01, 14.22, 27.3], [-6.06, 11.99, 24.93], [-3.65, 12.2, 23.38], [-4.66, 9.98, 21.27], [-6.03, 11.89, 19.66], [-8.5, 11.76, 32.87], [1.34, 8.35, 31.3], [-7.41, 14.0, 28.87], [2.43, 10.59, 27.3], [1.38, 8.37, 24.93], [-7.44, 14.03, 23.27], [-8.51, 11.83, 21.06], [1.69, 8.63, 19.35], [-5.09, 14.17, 32.87], [-9.2, 5.33, 31.3], [-6.79, 5.55, 28.87], [-8.11, 7.58, 27.3], [-9.16, 5.36, 24.93], [-6.74, 5.58, 23.34], [-4.94, 14.15, 21.12], [-9.09, 5.33, 19.67], [-1.06, 8.14, 32.87], [-2.38, 10.16, 31.3], [0.03, 10.38, 28.87], [-1.29, 12.41, 27.3], [-2.34, 10.18, 24.93], [0.01, 10.43, 23.31], [-0.88, 8.14, 21.05], [-2.28, 10.1, 19.38], [2.35, 10.55, 32.87], [-1.76, 1.71, 31.3], [-10.51, 7.36, 28.87], [-0.67, 3.96, 27.3], [-1.72, 1.73, 24.93], [-10.44, 7.38, 23.39], [2.43, 10.71, 21.17], [-1.69, 1.89, 19.32], [-8.19, 7.53, 32.87], [-9.51, 9.56, 31.3], [-7.1, 9.78, 28.87], [-8.42, 11.8, 27.3], [-9.47, 9.58, 24.93], [-7.04, 9.82, 23.32], [-8.03, 7.66, 21.09], [-9.5, 9.53, 19.35], [-1.37, 12.36, 32.87], [-5.48, 3.52, 31.3], [-3.07, 3.74, 28.87], [-4.39, 5.77, 27.3], [-5.44, 3.54, 24.93], [-3.04, 3.74, 23.3], [-1.24, 12.41, 20.98], [-5.47, 3.84, 19.35], [-0.75, 3.91, 32.87], [-2.07, 5.93, 31.3], [0.34, 6.16, 28.87], [-0.98, 8.18, 27.3], [-2.03, 5.96, 24.93], [0.33, 6.17, 23.36], [-0.64, 3.86, 21.23], [-1.87, 5.8, 19.54], [-4.47, 5.72, 32.87], [-5.79, 7.74, 31.3], [-3.38, 7.97, 28.87], [-4.7, 9.99, 27.3], [-5.75, 7.77, 24.93], [-3.29, 7.97, 23.32], [-4.39, 5.9, 21.05], [-5.71, 8.02, 19.41]], "relaxed_positions_A": [[-6.28, 8.59, 7.45], [-7.68, 7.23, 7.61], [-7.67, 9.83, 7.99], [-6.28, 5.9, 8.18], [-6.28, 8.24, 9.54], [-7.67, 6.19, 9.76], [-7.67, 9.62, 9.98], [-6.28, 6.76, 11.12], [-6.28, 10.16, 11.34], [-7.67, 8.09, 11.72], [-7.67, 10.33, 12.86], [-6.28, 6.45, 13.14], [-6.28, 9.19, 13.69], [-7.67, 7.63, 13.93], [-7.67, 10.8, 15.14], [-6.29, 7.47, 15.46], [-6.29, 9.45, 15.77], [-7.67, 6.81, 16.72], [-7.68, 8.86, 17.06], [-6.29, 5.56, 17.23], [-6.28, 14.02, 7.45], [-7.68, 12.66, 7.61], [-7.67, 15.26, 7.99], [-6.28, 11.33, 8.18], [-6.28, 13.67, 9.54], [-7.67, 11.63, 9.76], [-7.67, 15.05, 9.98], [-6.28, 12.19, 11.12], [-9.07, 4.73, 11.34], [-7.67, 13.52, 11.72], [-7.68, 15.77, 12.86], [-6.28, 11.88, 13.15], [-6.28, 14.62, 13.68], [-7.67, 13.06, 13.93], [-10.48, 5.36, 15.12], [-6.28, 12.92, 15.47], [-6.27, 14.89, 15.76], [-7.67, 12.26, 16.72], [-7.68, 14.3, 17.05], [-6.27, 11.01, 17.24], [-3.49, 8.59, 7.45], [-4.89, 7.23, 7.61], [-4.88, 9.83, 7.99], [-3.49, 5.9, 8.18], [-3.49, 8.24, 9.54], [-4.89, 6.19, 9.76], [-4.88, 9.62, 9.98], [-3.49, 6.76, 11.12], [-3.49, 10.16, 11.34], [-4.88, 8.09, 11.72], [-4.89, 10.34, 12.86], [-3.49, 6.45, 13.14], [-3.49, 9.19, 13.69], [-4.89, 7.64, 13.92], [-4.9, 10.79, 15.15], [-3.51, 7.49, 15.46], [-3.5, 9.45, 15.77], [-4.88, 6.77, 16.68], [-4.91, 8.83, 17.03], [-3.46, 5.54, 17.2], [-6.28, 3.15, 7.45], [-4.89, 12.66, 7.61], [-7.67, 4.4, 7.99], [-3.49, 11.33, 8.18], [-3.49, 13.67, 9.54], [-4.89, 11.63, 9.76], [-7.67, 4.19, 9.98], [-3.49, 12.19, 11.12], [-6.28, 4.73, 11.34], [-4.88, 13.52, 11.72], [-7.68, 4.91, 12.86], [-3.49, 11.88, 13.14], [-6.28, 3.76, 13.67], [-4.89, 13.07, 13.92], [-7.67, 5.37, 15.12], [-3.5, 12.91, 15.44], [-6.28, 4.03, 15.74], [-4.88, 12.24, 16.68], [-4.86, 14.3, 17.01], [-3.48, 10.99, 17.2], [-0.7, 8.59, 7.45], [-2.1, 7.23, 7.61], [-2.1, 9.83, 7.99], [-0.7, 5.9, 8.18], [-0.7, 8.24, 9.54], [-2.1, 6.19, 9.76], [-2.09, 9.62, 9.98], [-0.7, 6.76, 11.12], [-0.7, 10.16, 11.34], [-2.09, 8.09, 11.72], [-2.1, 10.34, 12.86], [-0.7, 6.45, 13.14], [-0.7, 9.19, 13.68], [-2.1, 7.64, 13.92], [-2.1, 10.79, 15.13], [-0.69, 7.49, 15.45], [-0.71, 9.46, 15.75], [-2.1, 6.81, 16.65], [-2.1, 8.86, 17.02], [-0.71, 5.57, 17.2], [-3.49, 3.15, 7.45], [-2.1, 12.66, 7.61], [-4.88, 4.4, 7.99], [-0.7, 11.33, 8.18], [-3.49, 2.8, 9.54], [-2.1, 11.63, 9.76], [-4.88, 4.19, 9.98], [-0.7, 12.19, 11.12], [-3.49, 4.73, 11.34], [-4.88, 2.66, 11.72], [-4.88, 4.91, 12.86], [-0.7, 11.88, 13.14], [-3.49, 3.76, 13.67], [-2.09, 13.07, 13.91], [-4.88, 5.36, 15.12], [-3.48, 2.05, 15.45], [-3.48, 4.03, 15.74], [-2.09, 12.23, 16.68], [-4.87, 3.39, 16.96], [-0.71, 10.97, 17.2], [-9.07, 8.59, 7.45], [-10.47, 7.23, 7.61], [0.69, 4.4, 7.99], [-9.07, 5.9, 8.18], [-9.07, 8.24, 9.54], [-10.46, 6.19, 9.76], [0.7, 4.19, 9.98], [-9.07, 6.76, 11.12], [-9.07, 10.16, 11.34], [-10.46, 8.09, 11.72], [0.7, 4.9, 12.86], [-9.07, 6.45, 13.15], [-9.07, 9.19, 13.69], [-10.46, 7.64, 13.92], [0.69, 5.36, 15.14], [-9.06, 7.48, 15.46], [-9.07, 9.44, 15.76], [-10.47, 6.78, 16.68], [0.68, 3.39, 17.03], [-9.07, 5.55, 17.19], [2.09, 8.59, 7.45], [0.69, 7.23, 7.61], [0.69, 9.83, 7.99], [-9.07, 11.33, 8.18], [2.09, 8.24, 9.54], [0.69, 6.19, 9.76], [0.7, 9.62, 9.98], [-9.07, 12.19, 11.12], [2.09, 10.16, 11.34], [0.7, 8.09, 11.72], [0.7, 10.33, 12.86], [-9.07, 11.88, 13.14], [2.09, 9.18, 13.68], [0.7, 7.63, 13.92], [0.71, 10.78, 15.13], [-9.06, 12.9, 15.46], [2.1, 9.45, 15.75], [0.7, 6.81, 16.71], [0.7, 8.85, 16.99], [-9.05, 10.98, 17.18], [-0.7, 3.15, 7.45], [-2.1, 1.8, 7.61], [-2.1, 4.4, 7.99], [-0.7, 0.46, 8.18], [-0.7, 2.8, 9.54], [0.69, 11.63, 9.76], [-2.09, 4.19, 9.98], [-0.7, 1.32, 11.12], [-0.7, 4.73, 11.34], [-2.09, 2.66, 11.72], [-2.09, 4.91, 12.85], [-0.7, 1.02, 13.14], [-0.7, 3.76, 13.68], [-2.09, 2.21, 13.91], [-2.09, 5.36, 15.13], [-0.7, 2.05, 15.46], [-0.7, 4.02, 15.76], [-2.1, 1.35, 16.65], [-2.09, 3.42, 17.03], [2.08, 11.0, 17.26], [-4.8, 9.94, 32.94], [-6.12, 11.96, 31.37], [-3.71, 12.18, 28.94], [-5.03, 14.21, 27.37], [-6.08, 11.98, 25.0], [-3.67, 12.19, 23.43], [-4.6, 9.98, 21.33], [-6.02, 11.86, 19.74], [-8.52, 11.75, 32.94], [1.31, 8.34, 31.37], [-7.43, 13.99, 28.94], [2.41, 10.58, 27.37], [1.36, 8.36, 25.0], [-7.46, 14.03, 23.3], [-8.51, 11.87, 21.13], [1.65, 8.64, 19.37], [-5.11, 14.16, 32.94], [-9.22, 5.32, 31.37], [-6.81, 5.54, 28.94], [-8.13, 7.57, 27.37], [-9.18, 5.35, 25.0], [-6.76, 5.58, 23.4], [-4.93, 14.13, 21.14], [-9.12, 5.28, 19.7], [-1.08, 8.13, 32.94], [-2.41, 10.15, 31.37], [0.01, 10.37, 28.94], [-1.31, 12.4, 27.37], [-2.36, 10.17, 25.0], [-0.01, 10.42, 23.35], [-0.88, 8.12, 21.14], [-2.22, 10.15, 19.41], [2.33, 10.54, 32.94], [-1.79, 1.7, 31.37], [-10.53, 7.35, 28.94], [-0.69, 3.95, 27.37], [-1.74, 1.72, 25.0], [-10.47, 7.38, 23.44], [2.4, 10.71, 21.2], [-1.67, 1.94, 19.28], [-8.21, 7.52, 32.94], [-9.53, 9.55, 31.37], [-7.12, 9.77, 28.94], [-8.44, 11.79, 27.37], [-9.49, 9.57, 25.0], [-7.06, 9.81, 23.35], [-8.0, 7.65, 21.04], [-9.5, 9.54, 19.36], [-1.39, 12.35, 32.94], [-5.5, 3.51, 31.37], [-3.09, 3.73, 28.94], [-4.41, 5.76, 27.37], [-5.46, 3.53, 25.0], [-3.05, 3.73, 23.33], [-1.19, 12.43, 21.04], [-5.52, 3.89, 19.34], [-0.77, 3.9, 32.94], [-2.1, 5.92, 31.37], [0.32, 6.15, 28.94], [-1.0, 8.17, 27.37], [-2.05, 5.95, 25.0], [0.32, 6.17, 23.4], [-0.64, 3.87, 21.27], [-1.88, 5.81, 19.57], [-4.49, 5.71, 32.94], [-5.81, 7.73, 31.37], [-3.4, 7.96, 28.94], [-4.72, 9.98, 27.37], [-5.77, 7.76, 25.0], [-3.32, 7.96, 23.37], [-4.38, 5.87, 21.11], [-5.62, 8.01, 19.45]], "largest_force_eV_per_A": 0.065}, "notes_on_the_results": {"warnings": ["Sb has few states at its Fermi level, which its faces, strain or doping can therefore move, and it's calculated without spin–orbit coupling."]}, "run_times": ["structure search with the learned potential PET-MAD and D3 (252 atoms): 438 s on 16 vCPUs (AMD EPYC).", "r²SCAN+rVV10 relaxation of a slab in our DFT code, 5 runs (72 to 252 atoms): 54 to 1,748 s each on 16 vCPUs (AMD EPYC, Intel Xeon).", "r²SCAN+rVV10 single point of a slab in our DFT code, 2 runs (252 atoms): 703 to 815 s each on 60 vCPUs (Intel Xeon).", "r²SCAN+rVV10 single point of a slab in our DFT code, 3 runs (72 to 180 atoms): 176 to 372 s each on 16 vCPUs (AMD EPYC)."]}